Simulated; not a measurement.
{"formula": "ScPt5B", "space_group": "P4/mmm", "property": "plasma frequency and Fermi velocity", "method": {"name": "r²SCAN", "program": "The DFT code and BoltzTraP2 26.3.1", "known_error": "In our tests on 28 metals, its plasma frequencies missed the measured ones by 13% in the median and were mostly too high, most of all in the magnets Fe and FeSn, at 1.7 and 2.6 times the measured."}, "notes": ["BoltzTraP2 interpolated the bands from 1183 irreducible k-points. The sums over the Fermi surface are at 300 K, without spin–orbit coupling. The plasma frequency is Drude's, unscreened. All electrons are taken to have one mean free path λ, which isn't calculated. Correlations that make electrons heavier are left out."], "structure": {"cell": {"a": 3.853, "c": 6.853}, "sites": [["Sc", "1a", 0, 0, 0], ["Pt", "1c", 0.5, 0.5, 0], ["Pt", "4i", 0, 0.5, 0.3036], ["B", "1d", 0.5, 0.5, 0.5]], "relaxed_in": "r²SCAN", "starting_structure": "a calculated one from the Alexandria database"}, "values": {"plasma_frequency_eV": 5.25, "rms_fermi_velocity_1e5_m_per_s": 5.85, "resistivity_times_mean_free_path_1e-16_ohm_m2": 11.5, "lowest_plasma_frequency_eV": 5.09, "highest_plasma_frequency_eV": 5.33, "resistivity_times_mean_free_path_along_best_axis_1e-16_ohm_m2": 10.9, "resistivity_times_mean_free_path_along_worst_axis_1e-16_ohm_m2": 12.9}, "ground_state": {"method": "r²SCAN", "program": "dft", "energy_above_hull_meV_per_atom": 45, "magnetic_order": "none"}, "notes_on_the_results": {"notes": ["The plasma frequency is 5.33 eV in the ab plane and 5.09 along c, with a root mean square of 5.25. On their own k-mesh, these sums have 0.45 states per eV and atom at the Fermi level.", "The resistivity times λ is 10.9 × 10⁻¹⁶ Ω m² in the ab plane and 12.9 along c, with a harmonic mean of 11.5."]}, "run_times": {"this_property": ["r²SCAN single point with band energies, 2 runs (7 atoms, 392 k-points): 10 s (bands at 84 k-points) and 14 s (bands at 196 k-points) on 4 vCPUs (AMD EPYC).", "r²SCAN single point with band energies, 5 runs (7 atoms, 392 k-points): from 6 s (bands at 480 k-points) to 15 s (bands at 1,183 k-points) on 16 vCPUs (AMD EPYC), summing to 46 s.", "BoltzTraP2, band interpolation and Boltzmann transport, 4 runs (7 atoms, 5 bands): from 7 s (196 irreducible k-points) to 15 s (1,183 irreducible k-points) on 4 vCPUs (AMD EPYC), summing to 42 s.", "Together these used 17 vCPU-minutes."]}}